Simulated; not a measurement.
{"formula": "Pd8Se", "space_group": "I4/mmm", "property": "shifts of the vibrations at Γ with pressure", "method": {"name": "harmonic modes at Γ, from force constants by perturbation theory in r²SCAN, in cells with 2% less and more volume, with the shape and atoms relaxed", "program": "The DFT code, with our own scripts for the modes and their slopes", "known_error": "In our only test on a metal, Sb, the slope was nearly twice the measured one, while in 14 insulators without moments, half of 62 measured slopes, all under 10 cm⁻¹ per GPa, were met within 0.4."}, "notes": ["A Grüneisen parameter is −d ln ν/d ln V, and a slope is that times the frequency over the bulk modulus, both at zero pressure and 0 K.", "A line whose frequency is imaginary or zero is given no shift.", "In our tests, two codes' Grüneisen parameters differed by up to 0.15 for lines above 170 cm⁻¹, and mostly by up to 0.4 for those from 90 to 150, and none under 90 was compared. For a line near 90 cm⁻¹ that pressure softens fast, they were −5.9 and −4.4.", "A negative frequency is an imaginary one.", "The k-points can move a metal's low modes far: in our tests a denser mesh raised one by half in one metal, and made a large imaginary one real in another."], "caution": "Some of these results are doubtful; see the notes after them.", "structure": {"cell": {"a": 8.33, "c": 3.933}, "sites": [["Pd", "8h", 0.3324, 0.3324, 0], ["Pd", "8i", 0.3336, 0, 0], ["Se", "2a", 0, 0, 0]], "relaxed_in": "r²SCAN", "starting_structure": "a calculated one from the Alexandria database"}, "values": {"highest_mode_slope_cm-1_per_GPa": null, "highest_mode_gruneisen_parameter": null, "least_gruneisen_parameter_of_modes_from_50_cm-1": null, "modes": [{"frequency_cm-1": -107, "symmetry": "A2u", "allowed_in": "infrared", "gruneisen_parameter": null, "slope_cm-1_per_GPa": null, "kinetic_energy_and_motion": "Se 91%; stretches Pd–Se"}, {"frequency_cm-1": -88, "symmetry": "Eu", "allowed_in": "infrared", "gruneisen_parameter": null, "slope_cm-1_per_GPa": null, "kinetic_energy_and_motion": "Se 90%; stretches Pd–Se"}, {"frequency_cm-1": 87, "symmetry": "B1u", "allowed_in": "neither Raman nor infrared", "gruneisen_parameter": null, "slope_cm-1_per_GPa": null, "kinetic_energy_and_motion": "Pd 100%"}, {"frequency_cm-1": 88, "symmetry": "Eu", "allowed_in": "infrared", "gruneisen_parameter": null, "slope_cm-1_per_GPa": null, "kinetic_energy_and_motion": "Pd 100%"}, {"frequency_cm-1": 104, "symmetry": "B2g", "allowed_in": "Raman", "gruneisen_parameter": null, "slope_cm-1_per_GPa": null, "kinetic_energy_and_motion": "Pd 100%"}, {"frequency_cm-1": 112, "symmetry": "B1g", "allowed_in": "Raman", "gruneisen_parameter": null, "slope_cm-1_per_GPa": null, "kinetic_energy_and_motion": "Pd 100%"}, {"frequency_cm-1": 121, "symmetry": "Eg", "allowed_in": "Raman", "gruneisen_parameter": null, "slope_cm-1_per_GPa": null, "kinetic_energy_and_motion": "Pd 100%"}, {"frequency_cm-1": 124, "symmetry": "A2g", "allowed_in": "neither Raman nor infrared", "gruneisen_parameter": null, "slope_cm-1_per_GPa": null, "kinetic_energy_and_motion": "Pd 100%"}, {"frequency_cm-1": 132, "symmetry": "A2g", "allowed_in": "neither Raman nor infrared", "gruneisen_parameter": null, "slope_cm-1_per_GPa": null, "kinetic_energy_and_motion": "Pd 100%"}, {"frequency_cm-1": 152, "symmetry": "A2u", "allowed_in": "infrared", "gruneisen_parameter": null, "slope_cm-1_per_GPa": null, "kinetic_energy_and_motion": "Pd 100%"}, {"frequency_cm-1": 155, "symmetry": "Eu", "allowed_in": "infrared", "gruneisen_parameter": null, "slope_cm-1_per_GPa": null, "kinetic_energy_and_motion": "Pd 100%"}, {"frequency_cm-1": 164, "symmetry": "A1g", "allowed_in": "Raman", "gruneisen_parameter": null, "slope_cm-1_per_GPa": null, "kinetic_energy_and_motion": "Pd 100%"}, {"frequency_cm-1": 177, "symmetry": "Eg", "allowed_in": "Raman", "gruneisen_parameter": null, "slope_cm-1_per_GPa": null, "kinetic_energy_and_motion": "Pd 100%"}, {"frequency_cm-1": 183, "symmetry": "B2g", "allowed_in": "Raman", "gruneisen_parameter": null, "slope_cm-1_per_GPa": null, "kinetic_energy_and_motion": "Pd 100%"}, {"frequency_cm-1": 183, "symmetry": "A1g", "allowed_in": "Raman", "gruneisen_parameter": null, "slope_cm-1_per_GPa": null, "kinetic_energy_and_motion": "Pd 100%"}, {"frequency_cm-1": 184, "symmetry": "B2u", "allowed_in": "neither Raman nor infrared", "gruneisen_parameter": null, "slope_cm-1_per_GPa": null, "kinetic_energy_and_motion": "Pd 100%"}, {"frequency_cm-1": 184, "symmetry": "B1g", "allowed_in": "Raman", "gruneisen_parameter": null, "slope_cm-1_per_GPa": null, "kinetic_energy_and_motion": "Pd 100%"}, {"frequency_cm-1": 190, "symmetry": "Eu", "allowed_in": "infrared", "gruneisen_parameter": null, "slope_cm-1_per_GPa": null, "kinetic_energy_and_motion": "Pd 99%"}], "bulk_modulus_GPa": 169, "percent_change_of_axes_for_1_percent_of_volume": {"a": 0.35, "c": 0.29}}, "ground_state": {"method": "r²SCAN", "program": "dft", "energy_above_hull_meV_per_atom": 75, "magnetic_order": "none"}, "notes_on_the_results": {"notes": ["If it's really a metal, free electrons largely hide the infrared lines.", "An imaginary frequency means that in r²SCAN the crystal would distort along that vibration. Moving the atoms along the vibration at 107i cm⁻¹ would lower the space group to I4mm.", "No shift counts as a value, since the structure is unstable as calculated.", "Its harmonic spectrum, by frozen waves, has a mode of 106i cm⁻¹ at Γ, so the crystal may distort at 0 K, and all of this is for the undistorted structure."]}, "run_times": {"this_property": ["r²SCAN relaxation in a fixed cell, 5 runs (9 atoms, 648 k-points): from 7 s (1 step) to 20 s (3 steps) on 16 vCPUs (Intel Xeon), summing to 61 s.", "r²SCAN DFPT Γ-point phonons with their ground state, 3 runs (9 atoms, 648 k-points): 6.7 to 16 min each on 16 vCPUs, summing to 37 min.", "Together these used 10 vCPU-hours."]}}